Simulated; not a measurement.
{"formula": "Li2Ca3NpO6", "space_group": "C2/m", "property": "effective masses", "method": {"name": "r²SCAN without spin–orbit coupling or phonons, as the bare bands' conductivity masses, averaged over each edge's carriers at 300 K", "program": "The DFT code and BoltzTraP2 26.3.1"}, "notes": ["A carrier's mass is the harmonic mean over directions.", "The distance to the next band is the least at one k-point, among the states within 0.1 eV of the edge.", "The moments are held in their order, which a real crystal may have lost at 300 K. Another order, even of nearly the same energy, can halve or double a heavy mass.", "Values are capped at 50 mₑ. A heavier mass is only rough, and the interpolation's noise can make it far too light.", "In reality an actinide's 5f bands are much changed by spin–orbit coupling and by correlation, which are left out, so the figures for any edge that is made of them are only a rough guide.", "The remaining notes are on the crystal's structure and ground state.", "A partly filled 5f shell has several states in r²SCAN, and a calculation can end in one that is up to 0.1 eV per atom above the lowest, with another gap and another ranking of the magnetic orders.", "The ground state's moments on neptunium are the spins alone, without the orbital moments that spin–orbit coupling brings. The real moments on neptunium, and their order, may be quite different, or they may vanish.", "r²SCAN puts the filled 5f levels of neptunium too high and the empty ones too low, so the real gap may be much wider than r²SCAN's, as it was by 1.5 to 2 eV in our tests of three dioxides.", "r²SCAN can choose the wrong magnetic order, or give one to a crystal that really has none."], "caution": "Some of these results are doubtful; see the notes after them.", "values": {"electron_mass_mₑ": "over 50", "electron_masses_by_direction_mₑ": {"along a": 29, "along b": "over 50", "normal to the ab plane": "over 50"}, "electron_density_of_states_mass_mₑ": 25, "effective_density_of_conduction_states_at_300_K_per_cm3": 3.1e+21, "distance_to_the_next_conduction_band_of_its_spin_eV": 0.1, "hole_mass_mₑ": "over 50", "hole_masses_by_direction_mₑ": {"at 3° from a": 43, "at 3° from the normal to the ab plane": "over 50", "along b": "over 50"}, "hole_density_of_states_mass_mₑ": 23, "effective_density_of_valence_states_at_300_K_per_cm3": 2.7e+21, "distance_to_the_next_valence_band_of_its_spin_eV": 0.0}, "structure": {"cell": {"a": 5.725, "b": 9.968, "c": 5.73, "beta": 108.71}, "sites": [["Li", "4g", 0, 0.1646, 0], ["Ca", "2c", 0, 0, 0.5], ["Ca", "4h", 0, 0.3246, 0.5], ["Np", "2b", 0, 0.5, 0], ["O", "4i", 0.2663, 0, 0.2476], ["O", "8j", 0.2439, 0.3409, 0.2457]], "relaxed_in": "r²SCAN", "starting_structure": "a calculated one from the Alexandria database"}, "ground_state": {"method": "r²SCAN", "program": "dft", "energy_above_hull_meV_per_atom": 67, "magnetic_order": "antiferromagnetic"}, "notes_on_the_results": {"notes": ["Electrons: 28.8 mₑ along a, 400 along b and 580 normal to the ab plane, with a harmonic mean of 77. Their density-of-states mass, with all bands and valleys, is 25.0 mₑ. At the edge's own wavevector, the next band of its spin lies 0.19 eV higher. Among the states within 0.1 eV of the edge, that vertical distance falls to about 0.10 eV.", "Holes: 42.7 mₑ at 3° from a, 91 at 3° from the normal to the ab plane and 100 along b, with a harmonic mean of 68. Their density-of-states mass, with all bands and valleys, is 22.8 mₑ. At the edge's own wavevector, the next band of its spin lies 0.09 eV lower. Among the states within 0.1 eV of the edge, that vertical distance falls to zero.", "HSE06 puts a band edge in another valley, so the masses may differ from these.", "The gap of these bands, 1.65 eV, is well under HSE06's, 3.74, so their edges may be other states than the real ones, or have other shapes.", "The magnetic cell is twice as large as the crystal's primitive cell. That folds the bands, so the next band can be the same one, brought from another wavevector."], "on_the_method": {"known_error": "We have no test on magnets or on bands as narrow as its electrons' and holes', whose masses depend strongly on the functional, and whose real carriers often hop as small polarons."}}, "run_times": {"this_property": ["r²SCAN single point with band energies, 4 runs (24 atoms, 147 k-points, spin-polarised): from 59 s (bands at 45 k-points) to 3.3 min (bands at 320 k-points) on 16 vCPUs (Intel Xeon), summing to 8.9 min.", "BoltzTraP2, band interpolation and Boltzmann transport (24 atoms, 14 bands, 60 irreducible k-points): 7 s on 4 vCPUs (AMD EPYC).", "Together these used 2.4 vCPU-hours."]}}